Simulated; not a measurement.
{"film": "amorphous In–Ga–Zn oxide (In:Ga:Zn = 2:1:1)", "defect": "one added H", "method": "Plane-wave PAW DFT in VASP 6.6.1, with the potentials In_d, Ga_d_GW, Zn, O and H, at 450 eV, in a periodic amorphous cell of about 72 metal atoms, made self-consistent at the one k-point (¼, ¼, ¼). Each run begins with a rough one in PBEsol, which in a charged cell gives a BRMIX warning, as it starts from neutral atoms. Every run is a single point at a structure that r²SCAN relaxed in our DFT code, in a cell that a learned potential had quenched. A defect's structure is a minimum from a search about one site. It needn't be the lowest there, nor its charge the stable one. The cell has one defect for about 100 O, and a uniform background cancels any charge. Its O are matched to the perfect film's by the least movement, which also names any vacant site, and a distance from the defect is from the nearest of that site and its H. r²SCAN and LAK are meta-GGAs, and HSE06 is a screened hybrid. A quadrupole coupling, as NMR sees it, is C_Q = eQV_zz/h, where V_zz is the largest principal value in size of the electric field gradient at the nucleus, with the atoms at rest and no spin. η is that tensor's asymmetry, from 0 to 1, and near 1 the sign of C_Q means little. Q is 2.85783 for ²H, −25.58 for ¹⁷O, 772 for ¹¹⁵In, 107 for ⁷¹Ga and 122 for ⁶⁷Zn, in mb (Pyykkö, Mol. Phys. 116, 1328, 2018), the last good to 8%. The cores are frozen, so their polarisation is left out. The atoms described are any H, any hydroxyl's O, the nearest metal to any H on metal and, where electrons are trapped, the nearby metal or pair of metals whose spheres gain most s electrons in r²SCAN. Beside an H, those must also match the metals that hold the electrons in our DFT code. If that leaves no O or no metal, the most changed one is added, which is that within 4 Å whose 1s level the defect moves most, up or down. In, Ga and Zn count as bonded to O within 2.65, 2.35 and 2.5 Å, and to H within 2.45, 2.2 and 2.25, and H to O within 1.3.", "film's_making": "The film is modelled by 8 cubic, periodic and stoichiometric cells of 171 atoms, with no surface and no hydrogen of their own. A learned potential cooled each from a melt, at 10 K/ps from 1,900 to 700 K, at no pressure. r²SCAN relaxed the cells to zero pressure, though a cube keeps a shear stress of about 1 GPa, and aged them: it put a vacancy (neutral, and +2) or a proton at each O, or a hydride beside each metal atom, relaxed, undid that and relaxed again, and kept any form that was over 0.04 eV lower with no O–O or metal–metal bond. A wider search can still find lower ones. A sputtered or ALD film isn't made so, and its structure may differ.", "known_errors": "Against PySCF's r²SCAN with all electrons in 11 small molecules, the gradients at In, Ga and Zn were on average 10 to 12% too small with the usual potentials, and 2 to 4% with semicore ones, which free the next s and p shells. With either they were about 4% too small at O, and 3% too large at H. In four cells of amorphous InGaZnO₄, semicore potentials raised In's by 10%, Ga's by 9% and Zn's by 4%. No value here is corrected for that. In five defects' cells with the usual potentials, a cutoff of 600 eV or four k-points moved an element's in r²SCAN by under 1% on average. No larger cell was tried, and no second code has repeated a film.", "lab_check": "Against seven measured couplings of Zn, Ga and O in crystalline oxides and hydroxides, r²SCAN's median miss was 20%, which misses our bar of 15%, LAK's 20% and HSE06's 18%. r²SCAN's were 20 to 26% too small at three Ga, 43% at the one Zn, and up to 17% too large at three O. With semicore potentials, which we tried afterwards, its median miss was 18%. We found none at In or H, or in a film.", "series": "Quadrupole couplings: added H atoms in amorphous In–Ga–Zn oxide (In:Ga:Zn = 2:1:1)", "cell": {"name": "cell 3, site 146", "atoms_with_no_defect": "In36 Ga18 Zn18 O99", "side_Å": 13.0, "film's_density_g/cm³": 6.1}, "charge": "+1", "hydrogen_is": "a hydroxyl", "atoms_within_4_Å_of_the_defect_or_described_below,_by_their_numbers_in_this_cell,_xyz_in_Å": "H 171: 0.00 0.00 0.00; O 162: -0.07 0.72 -0.69; O 160: 0.20 -1.41 0.98; O 116: -2.07 0.68 1.12; Zn 62: -1.04 -0.30 -2.20; Ga 45: -1.50 2.05 0.03; In 4: 1.94 1.23 -1.15; Ga 46: 2.01 -1.71 0.70; O 146: 2.47 -0.82 -0.85; In 16: -1.09 -0.65 2.51; O 82: -2.21 -1.39 -1.21; In 18: -1.01 -2.80 -0.15; O 112: 2.47 1.69 0.90; O 119: 0.08 1.08 3.10; O 107: -2.48 1.60 -1.49; O 156: -0.38 3.38 0.66; O 102: 1.25 -3.23 -0.67; O 141: 2.59 -0.79 2.37; In 14: -3.59 0.02 -0.58; O 76: 0.13 -1.90 -3.12; O 123: -2.31 -2.27 1.73; In 5: 1.07 2.84 2.22; O 131: 1.28 3.20 -1.82; O 89: -0.78 0.85 -3.74; O 136: 1.96 0.88 -3.29", "nuclei": [{"nucleus": "²H of atom 171", "is": "a hydroxyl's H", "neighbours_(and_how_many_O_each_metal_has)": "nearest O at 0.997 and 1.73 Å; its O has Zn at 2.06 Å (5 O), Ga at 2.08 Å (5 O), In at 2.12 Å (6 O)", "C_Q_MHz": {"r²SCAN": 0.2, "LAK": 0.198, "HSE06": 0.2}, "η": {"r²SCAN": 0.02, "LAK": 0.02, "HSE06": 0.02}}, {"nucleus": "¹⁷O of atom 162", "is": "a hydroxyl's O", "neighbours_(and_how_many_O_each_metal_has)": "Zn at 2.06 Å (5 O), Ga at 2.08 Å (5 O), In at 2.12 Å (6 O); H at 0.997 Å", "from_the_defect_Å": 1.0, "in_the_perfect_film": "Ga at 1.84 Å (4 O), Zn at 1.94 Å (4 O), In at 2.03 Å (6 O)", "moved_from_there_Å": 0.13, "in_the_perfect_film_in_r²SCAN": {"C_Q_MHz": 3.73, "η": 0.49}, "C_Q_MHz": {"r²SCAN": -4.35, "LAK": -4.69, "HSE06": -4.34}, "η": {"r²SCAN": 0.22, "LAK": 0.2, "HSE06": 0.22}}, {"nucleus": "⁷¹Ga of atom 45", "is": "the most changed metal within 4 Å", "neighbours": "O at 1.84, 1.85, 1.86, 2.08 and 2.11 Å; nearest metal Zn at 2.87 Å", "from_the_defect_Å": 2.54, "in_the_perfect_film": "O at 1.84, 1.85, 1.85 and 1.86 Å; nearest metal In at 2.98 Å", "moved_from_there_Å": 0.37, "in_the_perfect_film_in_r²SCAN": {"C_Q_MHz": -10.0, "η": 0.83}, "C_Q_MHz": {"r²SCAN": 21.1, "LAK": 21.7, "HSE06": 21.9}, "η": {"r²SCAN": 0.96, "LAK": 0.93, "HSE06": 0.97}}], "other_atoms_within_4_Å": {"columns": "the atom (and its neighbours), its distance from the defect in Å, C_Q in MHz in the perfect film in r²SCAN, the same here in r²SCAN, LAK and HSE06, and η here in r²SCAN", "rows": ["O 160 (In2Ga, was In2GaZn) 1.73 2.28 2.91 2.64 3.18 0.91", "O 116 (In3Ga) 2.45 -2.51 -2.59 -2.47 -2.69 0.42", "Zn 62 (5 O, was 4 O) 2.45 27.0 -32.8 -33.2 -34.3 0.52", "In 4 (6 O) 2.57 -118 -55 -54 -59 0.51", "Ga 46 (5 O) 2.73 -18.6 18.2 18.4 18.9 0.53", "O 146 (InGaZn) 2.74 -3.48 2.56 2.41 2.68 0.90", "In 16 (6 O) 2.82 173 -101 -99 -107 0.90", "O 82 (In2Zn) 2.87 5.39 5.15 4.84 5.37 0.62", "In 18 (6 O) 2.98 197 232 230 245 0.43", "O 112 (In4) 3.12 2.43 2.48 2.37 2.57 0.55", "O 119 (In4) 3.28 -2.90 -3.05 -2.92 -3.18 0.27", "O 107 (InGaZn2, was InGaZn) 3.30 5.13 4.09 3.89 4.23 0.41", "O 156 (InGaZn2) 3.46 2.90 3.08 2.94 3.21 0.74", "O 102 (InGa2Zn) 3.52 3.43 -3.75 -3.67 -3.85 0.61", "O 141 (In3Ga) 3.60 -2.54 -2.58 -2.44 -2.67 0.66", "In 14 (5 O) 3.64 -149 -185 -185 -197 0.47", "O 76 (GaZn3) 3.65 3.71 3.65 3.54 3.73 0.21", "O 123 (In3Zn) 3.67 -2.03 -1.77 -1.61 -1.95 0.52", "In 5 (6 O) 3.76 -109 -109 -107 -116 0.42", "O 131 (In2Zn2) 3.89 2.20 2.08 2.02 2.09 0.84", "O 89 (InZn3) 3.91 2.60 2.64 2.52 2.75 0.94", "O 136 (InGaZn) 3.93 3.47 3.61 3.37 3.78 0.32"]}, "run_times": ["r²SCAN ground state, with core levels and field gradients, in VASP, 2 runs (171 to 172 atoms): 623 to 769 s each on 16 vCPUs (AMD EPYC, Intel Xeon).", "LAK ground state, with core levels and field gradients, in VASP (172 atoms): 653 s on 16 vCPUs (Intel Xeon).", "HSE06 ground state, with core levels and field gradients, in VASP (172 atoms): 3,589 s on 16 vCPUs (AMD EPYC)."]}